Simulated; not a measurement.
{"formula": "Sn3Se4", "space_group": "R-3m", "property": "phonon spectrum", "method": {"name": "harmonic phonons by finite displacements in r²SCAN+rVV10", "program": "The DFT code for the forces and phonopy 4.13 for the interpolation, with our own scripts for the force constants and sums", "known_error": "In our tests on crystals that r²SCAN makes metals without moments, the entropy at 298 K was typically 2% from the measured one and at worst 13% too low (13 crystals), the highest optical frequency at Γ, without any longitudinal shift, typically 4% and at worst 14% (14), and the zone's boundary wasn't tested."}, "notes": ["The force constants are from frozen waves at 4 distinct wavevectors, on a superlattice that is at least 8 Å across. The softest waves were calculated again with more k-points.", "The electrons are smeared by 0.15 eV, which weakens any anomaly that comes from the Fermi surface.", "The sums over the modes are given whether or not the crystal survives to each temperature, and leave out anharmonicity, thermal expansion and the electrons' part.", "The k-points can move a metal's low modes far: in our tests a denser mesh raised one by half in one metal, and made a large imaginary one real in another.", "An instability that the Fermi surface causes between the calculated wavevectors could be missed, as could a weak one to a uniform strain.", "The Debye temperature is that of a Debye spectrum with the same mean frequency, and can lie far from the usual one, which rests on the sound waves.", "Wavevectors q are in the reciprocal axes of the conventional cell.", "The values leave out spin–orbit coupling."], "caution": "Some of these results are doubtful; see the notes after them.", "values": {"has_imaginary_modes": false, "highest_frequency_cm-1": 203, "optical_frequencies_at_gamma_cm-1": [11, 29, 29, 58, 58, 62, 110, 116, 116, 130, 130, 139, 143, 143, 146, 146, 199, 201], "frequencies_at_zone_boundary_cm-1": {"q = (0, 0, 3/2)": [11, 11, 18, 24, 24, 45, 50, 59, 59, 108, 116, 116, 129, 129, 138, 143, 143, 146, 146, 196, 203], "q = (0, 1/2, 1)": [55, 57, 61, 65, 72, 72, 84, 90, 98, 120, 124, 124, 131, 133, 135, 138, 140, 141, 146, 178, 186], "q = (1/2, 0, 1/2)": [56, 56, 63, 64, 71, 74, 82, 92, 100, 120, 123, 124, 131, 134, 134, 138, 140, 140, 148, 180, 183]}, "dispersion_cm-1": {"(ζ, 0, 0)": {"ζ = 0": [0, 0, 0, 11, 29, 29, 58, 58, 62, 110, 116, 116, 130, 130, 139, 143, 143, 146, 146, 199, 201], "ζ = 3/8*": [48, 56, 56, 58, 69, 76, 83, 94, 96, 117, 121, 126, 131, 132, 137, 139, 139, 142, 149, 179, 181], "ζ = 3/4*": [34, 47, 47, 49, 63, 68, 77, 81, 85, 113, 117, 124, 127, 130, 138, 138, 140, 148, 150, 181, 185], "ζ = 9/8*": [23, 31, 33, 36, 44, 52, 60, 60, 66, 109, 119, 121, 129, 130, 132, 141, 144, 146, 147, 192, 197], "ζ = 3/2": [55, 57, 61, 65, 72, 72, 84, 90, 98, 120, 124, 124, 131, 133, 135, 138, 140, 141, 146, 178, 186]}, "(ζ, ζ, 0)": {"ζ = 0": [0, 0, 0, 11, 29, 29, 58, 58, 62, 110, 116, 116, 130, 130, 139, 143, 143, 146, 146, 199, 201], "ζ = 1/6*": [30, 54, 54, 58, 68, 73, 78, 86, 90, 116, 120, 121, 127, 132, 137, 137, 144, 148, 150, 178, 180], "ζ = 1/4*": [49, 57, 65, 72, 76, 83, 86, 94, 105, 119, 123, 125, 129, 133, 136, 137, 140, 145, 151, 172, 172], "ζ = 1/3*": [57, 61, 61, 69, 76, 91, 91, 106, 106, 122, 122, 125, 129, 133, 135, 139, 140, 147, 147, 168, 169], "ζ = 1/2": [55, 57, 61, 65, 72, 72, 84, 90, 98, 120, 124, 124, 131, 133, 135, 138, 140, 141, 146, 178, 186]}, "(0, 0, ζ)": {"ζ = 0": [0, 0, 0, 11, 29, 29, 58, 58, 62, 110, 116, 116, 130, 130, 139, 143, 143, 146, 146, 199, 201], "ζ = 3/8*": [4, 4, 8, 17, 28, 28, 58, 58, 61, 109, 116, 116, 129, 129, 139, 143, 143, 146, 146, 199, 202], "ζ = 3/4*": [7, 7, 13, 27, 27, 28, 58, 58, 59, 109, 116, 116, 129, 129, 139, 143, 143, 146, 146, 198, 202], "ζ = 9/8*": [10, 10, 17, 25, 25, 38, 54, 59, 59, 108, 116, 116, 129, 129, 138, 143, 143, 146, 146, 197, 203], "ζ = 3/2": [11, 11, 18, 24, 24, 45, 50, 59, 59, 108, 116, 116, 129, 129, 138, 143, 143, 146, 146, 196, 203]}}, "density_of_states": {"bin_width_cm-1": 20, "percent_of_modes": [1, 3, 12, 16, 10, 9, 28, 13, 6, 4, 0]}, "mean_frequency_cm-1": 109, "mean_frequency_by_element_cm-1": {"Sn": 98, "Se": 118}, "debye_temperature_of_the_mean_frequency_K": 210, "widest_gap_cm-1": 16, "branch_groups": [{"branches": 19, "range_cm-1": [0, 152], "kinetic_energy_percent": {"Se": 57, "Sn": 43}}, {"branches": 2, "range_cm-1": [168, 203], "kinetic_energy_percent": {"Se": 54, "Sn": 46}}], "zero_point_energy_meV_per_atom": 20.3, "vibrational_free_energy_meV_per_atom": {"50 K": 19, "100 K": 12, "200 K": -16, "298 K": -55, "600 K": -221, "1000 K": -502}, "vibrational_entropy_J_per_K_mol_atoms": {"50 K": 7.2, "100 K": 18.6, "200 K": 33.9, "298 K": 43.5, "600 K": 60.7, "1000 K": 73.4}, "isochoric_heat_capacity_J_per_K_mol_atoms": {"50 K": 12.2, "100 K": 20.1, "200 K": 23.5, "298 K": 24.3, "600 K": 24.8, "1000 K": 24.9}, "isochoric_specific_heat_at_298_K_J_per_g_K": 0.253, "mean_on_site_force_constant_N_per_m": {"Sn": 82, "Se": 71}, "rms_displacement_along_one_axis_at_298_K_Å": null, "rms_displacement_along_one_axis_at_0_K_Å": null, "rms_displacement_by_axis_at_298_K_Å": null}, "structure": {"cell": {"a": 4.046, "c": 39.178}, "sites": [["Sn", "3a", 0, 0, 0], ["Sn", "6c", 0, 0, 0.2409], ["Se", "6c", 0, 0, 0.1295], ["Se", "6c", 0, 0, 0.3756]], "relaxed_in": "r²SCAN+rVV10", "starting_structure": "a calculated one from the Alexandria database"}, "ground_state": {"method": "r²SCAN+rVV10", "program": "dft", "energy_above_hull_meV_per_atom": 39, "magnetic_order": "none"}, "notes_on_the_results": {"notes": ["No mode is imaginary at the wavevectors that were calculated. Between them the interpolation dips to 12i cm⁻¹ in a few modes, which is probably its own error. Calculated directly at q = (1/8, 0, 1/8), where it gave 10i, the lowest mode is 15 cm⁻¹.", "The zone's boundary is listed only where a wave doubles the cell. The softest mode there has 54% of its kinetic energy on Sn and 46% on Se, and moves the atoms mostly perpendicular to c.", "The displacements are unsettled and may be far off, and the sums at 50 to 200 K are less sure than the rest, since they rest on the longest waves, which the interpolation makes too soft.", "The dispersion's lines are in the reciprocal axes of the conventional cell, and run from Γ up to the wave that doubles the primitive cell. A point with * is interpolated, which is least sure for the lowest branches, and can make a real mode imaginary. On a superlattice under 10 Å across, a low mode with * can be off by half or more, as one was in our test of HfVGe. Here the interpolation may well make the lowest modes too soft."]}, "run_times": {"this_property": ["r²SCAN+rVV10 single point, 41 runs: from 11 s (7 atoms, 784 k-points) to 4.2 min (56 atoms, 80 k-points) on 16 vCPUs (AMD EPYC), summing to 68 min.", "r²SCAN+rVV10 single point (7 atoms, 640 k-points): 43 s on 4 vCPUs (AMD EPYC).", "phonopy, phonon spectrum and thermal properties from given force constants (7 atoms): 2 s on 4 vCPUs (Intel Xeon).", "phonopy, phonon density of states from given force constants (7 atoms): 1 s on 4 vCPUs (AMD EPYC).", "phonopy, phonon dispersion from given force constants (7 atoms): 1 s on 4 vCPUs (AMD EPYC).", "Together these used 18 vCPU-hours."]}}